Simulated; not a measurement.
{"formula": "Pt2Ga", "space_group": "Pmma", "property": "electric field gradients and quadrupole couplings", "method": {"name": "r²SCAN", "program": "dft", "known_error": "These runs use's own PAW data, which differ from the ground state's."}, "notes": ["The gradients are for atoms at rest. Vzz is the tensor's principal value of largest size. A coupling is the size of eQVzz/h, for the isotope's tabulated quadrupole moment Q (Stone, IAEA, INDC(NDS)-0833, 2021). A site's number counts its element's sites in the structure's order.", "Spin–orbit coupling is left out, which can move the gradients at and beside Pt. In our tests it moved some heavy elements' by next to nothing, and Bi's in Bi₂Se₃ by over half."], "caution": "Some of these results are doubtful; see the notes after them.", "structure": {"cell": {"a": 16.548, "b": 3.922, "c": 5.519}, "sites": [["Pt", "2a", 0, 0, 0], ["Pt", "2f", 0.25, 0.5, 0.2354], ["Pt", "4i", 0.155, 0, 0.4483], ["Pt", "4i", 0.1682, 0, 0.9417], ["Pt", "4j", 0.0687, 0.5, 0.7049], ["Ga", "2c", 0, 0, 0.5], ["Ga", "2f", 0.25, 0.5, 0.7065], ["Ga", "4j", 0.0933, 0.5, 0.1829]], "relaxed_in": "r²SCAN", "starting_structure": "a measured one from the Crystallography Open Database"}, "values": {"sites": {"Pt1": {"Vzz_1e21_V_per_m2": 17.3, "asymmetry": 0.92, "Vzz_axis": "at 50° to its shortest bond (to Ga)"}, "Pt2": {"Vzz_1e21_V_per_m2": -10.9, "asymmetry": 0.4, "Vzz_axis": "along b"}, "Pt3": {"Vzz_1e21_V_per_m2": -18.1, "asymmetry": 0.78, "Vzz_axis": "at 54° to its shortest bond (to Ga)"}, "Pt4": {"Vzz_1e21_V_per_m2": 13.1, "asymmetry": 0.95, "Vzz_axis": "along b"}, "Pt5": {"Vzz_1e21_V_per_m2": -14.6, "asymmetry": 0.5, "Vzz_axis": "along b"}, "Ga1": {"Vzz_1e21_V_per_m2": 8.27, "asymmetry": 0.4, "isotope": "69Ga", "quadrupole_coupling_size_MHz": 34.2, "highest_NQR_line_MHz": 17.6}, "Ga2": {"Vzz_1e21_V_per_m2": 3.67, "asymmetry": 0.39, "isotope": "69Ga", "quadrupole_coupling_size_MHz": 15.2, "highest_NQR_line_MHz": 7.79}, "Ga3": {"Vzz_1e21_V_per_m2": 3.44, "asymmetry": 0.41, "isotope": "69Ga", "quadrupole_coupling_size_MHz": 14.2, "highest_NQR_line_MHz": 7.31}}}, "ground_state": {"method": "r²SCAN", "program": "dft", "energy_above_hull_meV_per_atom": 0, "magnetic_order": "none"}, "notes_on_the_results": {"notes": ["By Löwdin's projections in the DFT code, Pt1's d orbitals hold 9.02 electrons, and dxy + dx²−y² − (dxz + dyz)/2 − dz² is −0.05, with z along the axis of Vzz; Pt3's d orbitals hold 9.02 electrons, and dxy + dx²−y² − (dxz + dyz)/2 − dz² is +0.03, with z along the axis of Vzz; Pt5's d orbitals hold 9.02 electrons, and dxy + dx²−y² − (dxz + dyz)/2 − dz² is +0.03, with z along the axis of Vzz. These counts move charge from anions to cations, so they compare only between sites with like neighbours, and to about 0.03 electron. A positive imbalance makes Vzz more positive, but uneven p orbitals, which aren't counted, often outweigh it.", "The gradient at Pt1, Pt2, Pt3, Pt4 and Pt5 is what is left of large parts that cancel.", "At Ga1, Ga2 and Ga3, a coarser mesh of k-points may change the gradient by up to a quarter, or by 0.04 × 10²¹ V/m² where it is small.", "We haven't compared a gradient at Pt1, Pt2, Pt3, Pt4 and Pt5 with measurement, so the known error doesn't cover it.", "Where the asymmetry is near 1, Vzz's sign and axis say little.", "The remaining notes are on the crystal's structure and ground state.", "Spin–orbit coupling takes the ground state's density of states at the Fermi level from 0.15 to 0.19 per eV per atom."]}, "run_times": {"this_property": ["r²SCAN single point with electric field gradients (24 atoms, 540 k-points): 95 s on 16 vCPUs (Intel Xeon).", "r²SCAN single point with electric field gradients on a coarser k-mesh as a check (24 atoms, 252 k-points): 2.8 min on 4 vCPUs (Intel Xeon).", "r²SCAN single point (24 atoms, 252 k-points): 47 s on 16 vCPUs (AMD EPYC).", "Together these used 49 vCPU-minutes."]}}